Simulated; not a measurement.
{"formula": "MnFe2", "space_group": "C2/m", "property": "relaxed structure and formation energy", "method": {"name": "r²SCAN", "program": "dft", "known_error": "On magnetic metals in our tests, it missed measured formation enthalpies by 0.08 eV per atom and volumes by 2% on average. Its competing phases and elements may have used one too. Put on one zero, their energies agreed within 0.13 meV per atom in nine of ten, but about one magnetic run in fifty ended in another state."}, "notes": ["A learned potential took the relaxation's first steps, and DFT finished it. No distortion of lower symmetry was looked for, except any that an order of spins or orbitals brings, so the crystal may be unstable against one.", "The hull is built from a list of measured and predicted phases of these elements, in the same method. Most of those were relaxed by a learned potential and then loosely by DFT, which in a few left the potential's cell as it was.", "In our tests the cohesive energies of 22 transition metals missed by 0.4 eV per atom on average, and a compound carries its elements' errors in proportion.", "The states at the Fermi level are averaged over about 0.1 eV.", "A label such as Fe1 counts that element's sites, in the structure's order.", "The formation energy is relative to antiferromagnetic δ-Mn (lower in r²SCAN than its usual form) and ferromagnetic bcc Fe.", "r²SCAN puts the magnetic metals Cr, Fe and Co too low in energy beside many of their compounds, so one that has been made can seem unstable, most of all where that element is among its competing phases. In our tests, the formation energies of CoSb, Co₂P, Zr₂Co, HfCo₂, FeGe, FeSi and Cr₃Si lay about 0.1 to 0.2 eV per atom above measured ones, but those of Pt's alloys with Cr or Fe (CrPt₃, FePt, FePt₃ and Fe₃Pt) lay about as far below.", "r²SCAN can give a metal moments that are too large, or that the real one lacks, and can choose the wrong order.", "r²SCAN's large moments on Mn made several metals' volumes over 5% too large in our tests."], "caution": "Some of these results are doubtful; see the notes after them.", "values": {"formation_energy_eV_per_atom": 0.098, "energy_above_hull_meV_per_atom": 98, "cohesive_energy_eV_per_atom": 4.09, "band_gap_eV": 0.0, "states_at_fermi_level_per_eV_per_atom": 0.57, "unenhanced_sommerfeld_coefficient_mJ_per_K2_per_mol_of_atoms": 1.34, "density_g_per_cm3": 7.49, "volume_Å3_per_atom": 12.31, "magnetic_order": "antiferromagnetic", "kind_of_order_is_decided_in_this_method": true, "net_moment_μB_per_formula_unit": 0.0, "dimensions_of_bonding": 3, "is_polar": false, "nearest_neighbours_Å": {"Fe–Fe": 2.46, "Mn–Mn": 2.5}, "neighbours": {"Mn": "4 Mn (2 at 2.50 and 2 at 2.90 Å) and 10 Fe at 2.53 to 3.03 Å", "Fe1": "8 Fe (4 at 2.48, 2 at 2.90 and 2 at 2.98 Å) and 6 Mn (4 at 2.56 and 2 at 2.81 Å)", "Fe2": "10 Fe (4 at 2.46 and 6 at 2.90 to 2.98 Å) and 4 Mn at 2.53 Å", "Fe3": "9 Fe at 2.46 to 2.95 Å and 5 Mn at 2.55 to 3.03 Å"}, "lowest_mixture_of_other_formulas": [{"formula": "Fe", "share_of_atoms": 0.667}, {"formula": "Mn", "share_of_atoms": 0.333}], "energy_above_that_mixture_meV_per_atom": 98}, "structure": {"cell": {"a": 9.066, "b": 2.895, "c": 5.962, "beta": 109.28}, "sites": [["Mn", "4i", 0.3284, 0, 0.168], ["Fe", "2a", 0, 0, 0], ["Fe", "2c", 0, 0, 0.5], ["Fe", "4i", 0.3443, 0, 0.6688]], "relaxed_in": "r²SCAN", "before_relaxation": {"source": "a calculated one from the Alexandria database", "space_group": "Cm", "cell": {"a": 8.933, "b": 2.466, "c": 5.808, "beta": 103.8}, "sites": [["Mn", "2a", 0, 0, 0], ["Mn", "2a", 0.3315, 0, 0.6648], ["Fe", "2a", 0.0552, 0, 0.6115], ["Fe", "2a", 0.3876, 0, 0.2784], ["Fe", "2a", 0.6656, 0, 0.3333], ["Fe", "2a", 0.7221, 0, 0.9448]]}}, "notes_on_the_results": {"notes": ["The crystal's relaxation moved far from the starting structure.", "The crystal's relaxation began in space group Cm with 6 atoms in the primitive cell, and ended within 0.03 Å of the higher symmetry of space group C2/m.", "Another structure of this formula, one from Alexandria in space group Cmcm, lies 63 meV per atom above the crystal."]}, "run_times": {"relaxation_and_ground_state": ["The learned potential PET-OMat, first guess at the structure, which DFT may not use (6 atoms): 8 s on 4 vCPUs (AMD EPYC).", "r²SCAN single point, 25 runs (spin-polarised): from 12 s (12 atoms, 60 k-points) to 31 s (6 atoms, 768 k-points, light settings) on 4 vCPUs (AMD EPYC), summing to 10 min.", "r²SCAN single point, 41 runs (spin-polarised): from 7 s (6 atoms, 720 k-points, light settings) to 34 s (12 atoms, 288 k-points, light settings) on 16 vCPUs, summing to 10 min.", "r²SCAN relaxation, 13 runs (spin-polarised): from 14 s (12 atoms, 264 k-points, 4 steps) to 75 s (12 atoms, 600 k-points, 6 steps) on 16 vCPUs, summing to 8.5 min.", "r²SCAN single point, 4 runs (6 atoms, 576 k-points, spin-polarised, light settings): 77 to 99 s each on 4 vCPUs (AMD EPYC), summing to 6.0 min.", "r²SCAN single point, 2 runs (6 atoms, spin-polarised, light settings): 15 s (720 k-points) and 98 s (768 k-points) on 16 vCPUs.", "r²SCAN single point, with its SCF unconverged (6 atoms, 768 k-points, spin-polarised, light settings): 8.6 min on 4 vCPUs (AMD EPYC).", "r²SCAN single point with band energies (12 atoms, 576 k-points, bands at 407 k-points, spin-polarised): 27 s on 16 vCPUs (AMD EPYC).", "Together these used 7.3 vCPU-hours."]}}